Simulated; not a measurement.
{"formula": "Cu3Sn", "space_group": "Cmcm", "property": "pair of antisites", "of": {"defect": "Cu and Sn on each other's sites", "charge": 0}, "method": {"name": "r²SCAN supercell, relaxed in a fixed cell", "program": "dft", "known_error": "It wasn't checked against measurement; in our tests larger cells changed it by up to 0.52 eV, and may change it by more where the two atoms aren't neighbours or leave their sites."}, "notes": ["Two nearby atoms of unlike elements, from among Cu and Sn, were exchanged in a supercell of 128 atoms that repeats every 10.2 Å, and all atoms were relaxed in the fixed cell.", "An element's sites are numbered in the order in which the structure lists them.", "The values leave out spin–orbit coupling.", "The remaining notes are on the crystal's structure and ground state.", "r²SCAN puts grey tin, the reference for Sn, about 0.1 eV per atom too far below white tin, the metal (against the real difference in Mehl et al., arXiv:2010.07168). So a metal's formation energy can be about 0.1 eV too high for each Sn atom, as our fit to measured intermetallics also finds, with a wide scatter. That changes its energy above the hull only where elemental Sn is a competing phase."], "values": {"energy_to_exchange_two_nearby_atoms_eV": 1.06}, "structure": {"cell": {"a": 5.465, "b": 38.391, "c": 4.28}, "sites": [["Cu", "4c", 0, 0.0376, 0.25], ["Cu", "4c", 0, 0.1617, 0.25], ["Cu", "4c", 0, 0.2872, 0.25], ["Cu", "4c", 0, 0.4131, 0.25], ["Cu", "8g", 0.2373, 0.9805, 0.25], ["Cu", "8g", 0.2441, 0.6055, 0.25], ["Cu", "8g", 0.2463, 0.7307, 0.25], ["Cu", "8g", 0.2484, 0.8557, 0.25], ["Sn", "4c", 0, 0.5426, 0.25], ["Sn", "4c", 0, 0.6681, 0.25], ["Sn", "4c", 0, 0.793, 0.25], ["Sn", "4c", 0, 0.9171, 0.25]], "relaxed_in": "r²SCAN", "starting_structure": "a measured one from the Crystallography Open Database"}, "ground_state": {"method": "r²SCAN", "program": "dft", "energy_above_hull_meV_per_atom": 30, "magnetic_order": "none"}, "notes_on_the_results": {"notes": ["The cheapest pair is Cu8–Sn4 (2.72 Å), whose exchange takes 1.06 eV.", "The mean distance to the atoms that were nearest to each site goes from 2.67 to 2.77 Å with Sn on Cu8's site (8 Cu and 3 Sn, which end at 2.58 to 3.09 Å) and from 2.73 to 2.65 Å with Cu on Sn4's site (11 Cu and 1 Sn, which end at 2.49 to 2.93 Å). Those atoms are each site's nearest before the swap, and needn't be so afterwards.", "A learned potential (PET-OMat) gave DFT its first guesses, and found no other low minimum by pushing the atoms around this pair, leaving aside any in which it goes back. Also relaxed: Cu7–Sn3 (2.75 Å), 0.04 eV higher; Cu6–Sn2 (2.75 Å), 0.05 eV higher; Cu6–Sn4 (2.70 Å), 0.07 eV higher; Cu7–Sn3 (2.71 Å), 0.11 eV higher; Cu4–Sn4 (2.74 Å), 0.11 eV higher; Cu5–Sn4 (2.75 Å), 0.12 eV higher; Cu8–Sn2 (2.70 Å), 0.13 eV higher; Cu7–Sn2 (2.75 Å), 0.14 eV higher; Cu2–Sn2 (2.74 Å), 0.15 eV higher; Cu5–Sn1 (2.78 Å), 0.16 eV higher; Cu5–Sn1 (2.72 Å), 0.17 eV higher; Cu3–Sn3 (2.74 Å), 0.17 eV higher; and 21 more. Part of that comparison is only on the relaxation's coarser k-points."]}, "run_times": {"this_property": ["Choice of a supercell: 2 s on 16 vCPUs (AMD EPYC).", "The learned potential PET-OMat, relaxations of a supercell with an antisite pair (128 atoms, 34 defect positions): 1.9 min on 16 vCPUs (Intel Xeon).", "r²SCAN relaxation in a fixed cell, 35 runs (128 atoms, 12 k-points): from 3.9 min to 6.3 min (both of those: 4 steps) on 16 vCPUs (AMD EPYC), summing to 2.7 h.", "r²SCAN single point, 76 runs (128 atoms): from 4.5 min (12 k-points, spin-polarised) to 15 min (96 k-points) on 16 vCPUs (AMD EPYC), summing to 8.7 h.", "r²SCAN single point, 2 runs (32 atoms): 32 s (48 k-points) and 5.1 min (384 k-points) on 4 vCPUs.", "r²SCAN single point, 3 runs (128 atoms, 96 k-points): 16 to 22 min each on 32 vCPUs, summing to 57 min.", "Together these used 214 vCPU-hours.", "Its runs, timed or not, include those on the perfect crystal."]}}